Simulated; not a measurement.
{"formula": "BaLaCuS3", "space_group": "Pnma", "property": "lattice thermal conductivity", "of": {"temperature_K": 300}, "method": {"name": "the phonons' Boltzmann equation with three-phonon, four-phonon and isotope scattering, and wave-like tunnelling between branches, on forces from r²SCAN+rVV10", "program": "The DFT code, phono3py 4.13 and FourPhonon 1.3, with our own scripts for the force constants", "known_error": "In our test of r²SCAN near 300 K on 44 crystals that are bonded in three dimensions, it lay typically 13% above single crystals' measured values and 50% above polycrystals', and one in ten was off by a factor of 2."}, "notes": ["The crystal is taken as perfectly ordered, and any mixing of its elements on one kind of site, as in a solid solution, would usually lower the conductivity, and greatly if their masses differ widely.", "The conductivity is a mean over directions, for the perfect lattice as it is at 0 K, whether or not that survives to this temperature.", "The force constants were fitted to the forces in 58 randomly displaced supercells, with Born charges found by perturbation theory with r²SCAN.", "The strongest bonds set the cubic forces' share, which says little of a loosely held atom.", "The carriers' medians are weighted by the heat that each mode carries, and that of the free path needn't be the product of the other two. These medians follow whichever modes still carry the heat, so more scattering can raise them.", "The carriers' speed along a direction is only its part that way, and the figures that name no direction are of the mean.", "Branches are counted from the lowest at each wavevector.", "The phonons' mesh has 325 wavevectors, and a listed mode's share of the heat is that of all its equivalent wavevectors together. The modes nearest Γ also stand for the longer waves that the mesh misses, so their shares, and those of the lowest frequencies, depend on the mesh.", "Tunnelling between branches is in the conductivity, and is left out of the shares of the heat and of the medians.", "Wavevectors q are in the reciprocal axes of the conventional cell.", "The remaining notes are on the crystal's structure and ground state.", "A crystal with this formula and space group has been made, but this one began from another, predicted structure, and needn't have the same arrangement of atoms.", "r²SCAN+rVV10 puts Cu's and Ag's filled d levels too high, so such a compound's gap is typically 0.6 to 1.1 eV too narrow, and can close."], "caution": "The crystal's structure or ground state is in some doubt; see the notes after the results.", "values": {"conductivity_W_per_m_K": 1.9, "conductivity_by_axis_W_per_m_K": {"a": 1.6, "b": 2.7, "c": 1.3}, "isotopically_pure_conductivity_W_per_m_K": 1.9, "conductivity_in_100_nm_grains_W_per_m_K": 1.5, "conductivity_by_axis_within_one_100_nm_grain_W_per_m_K": {"a": 1.2, "b": 2.2, "c": 1.0}, "frequency_below_which_heat_is_carried_in_100_nm_grains_cm-1": {"50%": 51, "90%": 122}, "percent_of_heat_by_the_lowest_three_branches_in_100_nm_grains": 50, "lattice_thermal_diffusivity_mm2_per_s": 1.2, "isochoric_heat_capacity_MJ_per_m3_K": 1.58, "heat_carriers": {"median_free_path_nm": 21, "median_speed_km_per_s": 2.0, "median_lifetime_ps": 11, "percent_of_heat_capacity_that_carries_half_the_heat": 1.4}, "heat_carriers_along_the_best_direction": {"median_speed_km_per_s": 1.5, "median_lifetime_ps": 8.8, "percent_of_heat_capacity_that_carries_half_the_heat": 1.5}, "heat_carriers_along_the_worst_direction": {"median_speed_km_per_s": 1.7, "median_lifetime_ps": 13, "percent_of_heat_capacity_that_carries_half_the_heat": 0.42}, "frequency_below_which_heat_is_carried_cm-1": {"50%": 45, "90%": 108}, "percent_of_heat_by_frequency_cm-1": {"0 to 20": 10, "20 to 40": 33, "40 to 60": 28, "60 to 80": 13, "80 to 100": 5, "100 to 120": 3, "120 to 140": 4, "over 140": 4}, "percent_of_heat_by_branch": {"1": 20, "2": 17, "3": 20, "4": 5, "5": 4, "6": 5, "7 to 72": 27}, "modes_that_carry_the_most_heat": [{"branch": 3, "at": "q = (1/5, 0, 1/5)", "equivalent_wavevectors": 4, "frequency_cm-1": 34, "speed_km_per_s": 3.9, "lifetime_ps": 23, "percent_of_heat": 2.8}, {"branch": 3, "at": "q = (1/5, 1/13, 0)", "equivalent_wavevectors": 4, "frequency_cm-1": 38, "speed_km_per_s": 3.8, "lifetime_ps": 18, "percent_of_heat": 2.2}, {"branch": 3, "at": "q = (1/5, 0, 0)", "equivalent_wavevectors": 2, "frequency_cm-1": 27, "speed_km_per_s": 3.5, "lifetime_ps": 32, "percent_of_heat": 2.0}, {"branch": 3, "at": "q = (0, 1/13, 0)", "equivalent_wavevectors": 2, "frequency_cm-1": 29, "speed_km_per_s": 4.4, "lifetime_ps": 18, "percent_of_heat": 1.8}, {"branch": 2, "at": "q = (1/5, 0, 0)", "equivalent_wavevectors": 2, "frequency_cm-1": 16, "speed_km_per_s": 2.5, "lifetime_ps": 53, "percent_of_heat": 1.7}, {"branch": 1, "at": "q = (0, 1/13, 0)", "equivalent_wavevectors": 2, "frequency_cm-1": 16, "speed_km_per_s": 2.5, "lifetime_ps": 52, "percent_of_heat": 1.7}, {"branch": 2, "at": "q = (0, 1/13, 1/5)", "equivalent_wavevectors": 4, "frequency_cm-1": 20, "speed_km_per_s": 2.4, "lifetime_ps": 31, "percent_of_heat": 1.5}, {"branch": 1, "at": "q = (1/5, 1/13, 1/5)", "equivalent_wavevectors": 8, "frequency_cm-1": 20, "speed_km_per_s": 2.4, "lifetime_ps": 16, "percent_of_heat": 1.4}], "heat_capacity_weighted_anharmonic_linewidth_percent_of_frequency": 2.7, "cubic_forces_at_classical_thermal_displacements_percent_of_harmonic": 20, "four_phonon_percent_of_heat_carrying_phonons_scattering": 12, "tunnelling_percent_of_conductivity": 9}, "structure": {"cell": {"a": 10.907, "b": 4.132, "c": 13.128}, "sites": [["Ba", "4c", 0.2086, 0.25, 0.0073], ["La", "4c", 0.4887, 0.25, 0.7748], ["Cu", "4c", 0.2642, 0.25, 0.2836], ["S", "4c", 0.1051, 0.25, 0.4024], ["S", "4c", 0.2475, 0.25, 0.6867], ["S", "4c", 0.4487, 0.25, 0.3726]], "relaxed_in": "r²SCAN+rVV10", "starting_structure": "a calculated one from the Open Quantum Materials Database"}, "ground_state": {"method": "r²SCAN+rVV10", "program": "dft", "energy_above_hull_meV_per_atom": 14, "magnetic_order": "none"}, "notes_on_the_results": {"notes": ["The conductivity would be 16% higher without four-phonon scattering, and 1% lower in the relaxation-time approximation.", "Our own correction for the longest sound waves, which phono3py's mesh samples poorly, gives 10% of the conductivity.", "The grains' walls are taken to scatter every phonon. The conductivity in grains includes 0.17 W/(m K) of tunnelling, which was calculated again with the walls' scattering added to the modes' widths. The values by axis within one grain include tunnelling.", "Tunnelling isn't calculated again for the mean values without four-phonon scattering and with one isotope of each element, but is held at 0.17 W/(m K).", "By the fitted force constants, the lowest optical mode at Γ is 38 cm⁻¹, with 50% of its kinetic energy on La, 36% on Ba and 13% on S; and the lowest mode of the waves that double the cell, at q = (1/2, 0, 1/2), is 23 cm⁻¹, with 44% of its kinetic energy on Ba, 31% on La and 18% on S. Under 40 cm⁻¹ the fit can be off by tens of cm⁻¹, and can hide a weak instability. A mode can be low because its atoms are heavy, so these shares needn't show which atom is held most loosely.", "A separate calculation of its harmonic spectrum, by frozen waves, found no imaginary mode at its own wavevectors.", "The remaining notes are on the crystal's structure and ground state.", "The crystal lies 14 meV per atom above another structure of this formula, one from the Materials Project in space group Pnma too but with its atoms arranged differently."]}, "run_times": {"this_property": ["Drawing of randomly displaced supercells: 1 s on 4 vCPUs (AMD EPYC).", "r²SCAN+rVV10 single point, 62 runs: from 16 s (96 atoms, 2 k-points) to 81 s (120 atoms, 4 k-points) on 16 vCPUs, summing to 39 min.", "r²SCAN DFPT permittivity and Born charges with their ground state (24 atoms, 40 k-points, further k-points of its own for the field's response): 70 s on 16 vCPUs (AMD EPYC).", "phono3py and FourPhonon, phonon Boltzmann transport with three-phonon scattering and randomly sampled four-phonon processes, after a fit of force constants to given forces (24 atoms, 325 three-phonon q-points): 6.0 min on 16 vCPUs (AMD EPYC).", "Together these used 12 vCPU-hours."]}}